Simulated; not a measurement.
{"formula": "Zr2PdZn", "space_group": "I4/mmm", "property": "orbital make-up of the electronic states", "method": {"name": "r²SCAN, with Löwdin's projections of the states", "program": "our DFT code", "known_error": "In our tests on 61 crystals, our DFT code and VASP agreed within 0.05 eV on a centre and 1 point on a share nine times in ten, but another choice of orbitals often changes a share by 10 to 60% of itself, and typically moves a centre by 0.1 eV, or by 0.3 for an early metal's d and 0.7 for a metal's p."}, "notes": ["Our DFT code projects the states on free atoms' orbitals, made orthogonal by Löwdin's method, and our own script averages over energy, so counts and shares are approximate.", "A shell's centre is the mean energy of the middle 80% of its filled states, over all its element's atoms, and its marks are the means around their 10% and 90% points. Its count includes its share of the bonds, so a formally empty shell has one too.", "In our tests against measurement (in arXiv:1505.05245 and arXiv:2007.11150), r²SCAN put the d states of Zn and Cd 1.6 to 3.2 eV too high.", "Energies are from the Fermi level, and states are counted down to −12 eV, or −17 for Zr 4d and Zn 3d. A shell may have gaps between its marks, so its centre is a mean and needn't be a level. Weight in a distant band can pull a mark far out, and the centre too.", "Densities of states are of both spins, and are converged to about 5%, except beside narrow peaks and in dips. Those at the Fermi level are averaged over about 0.1 eV, so beside a steep edge they take in its tail.", "The rest of the states lies in shells that aren't named, such as most elements' outer s, or in no orbital, as between the atoms. Most metals' empty p shells aren't projected on, so their neighbours' counts and shares take in part of that weight."], "values": {"filled_shells": {"Zr 4d": {"electrons_per_atom": 3.2, "centre_eV": -1.81, "lower_mark_eV": -4.6, "upper_mark_eV": -0.2}, "Pd 4d": {"electrons_per_atom": 9.2, "centre_eV": -3.58, "lower_mark_eV": -4.3, "upper_mark_eV": -2.2}, "Zn 3d": {"electrons_per_atom": 9.9, "centre_eV": -7.22, "lower_mark_eV": -7.3, "upper_mark_eV": -7.2}}, "states_at_the_fermi_level_per_eV_per_atom": 1.02, "mean_states_per_eV_per_atom_in_ranges_from_the_fermi_level": {"−1.5 to 0 eV": 0.84, "−0.3 to 0 eV": 0.94, "0 to 0.3 eV": 0.99, "0 to 1.5 eV": 0.75}, "shares_at_the_fermi_level_percent": {"Zr 4d": 74, "Pd 4d": 8, "Zn 3d": 1, "the rest": 17}, "states_at_the_fermi_level_per_eV_per_atom_of_its_element": {"Zr 4d": 1.51, "Pd 4d": 0.34, "Zn 3d": 0.022}}, "structure": {"cell": {"a": 4.266, "c": 8.028}, "sites": [["Zr", "4d", 0, 0.5, 0.25], ["Pd", "2a", 0, 0, 0], ["Zn", "2b", 0, 0, 0.5]], "relaxed_in": "r²SCAN", "starting_structure": "a calculated one from the Open Quantum Materials Database"}, "ground_state": {"method": "r²SCAN", "program": "our DFT code", "energy_above_hull_meV_per_atom": 109, "magnetic_order": "none"}, "notes_on_the_results": {"notes": ["Within 1.5 eV of the Fermi level the density of states, per eV and atom and averaged over about 0.1 eV, is highest (1.02) at −0.40 eV. It stays above half of that from −1.63 to +1.23 eV, which reaches beyond those 1.5 eV. Within 1.5 eV of the Fermi level it is lowest (0.40) at the upper end of that range."]}, "run_times": {"this_property": ["Our DFT code, r²SCAN single point with density of states (4 atoms, 10×10×10 k-mesh, 17×17×17 k-mesh for the density of states): 28 s on 4 vCPUs (Intel Xeon)."]}}